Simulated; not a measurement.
{"material": "amorphous As₃₂Se₆₈", "nominal_atomic_percent": {"As": 32.0, "Se": 68.0}, "how_its_cells_were_made": "A learned potential (a NEP) cooled 6 melts of about 100 atoms (starting temperature 1200 K) at 0.7 K/ps, under 0.3 GPa, and another, PET-MAD, annealed them. VASP, in r²SCAN+rVV10 without spin, then relaxed each glass's atoms and volume at 0 K. The melts were cooled under a load, which was chosen to bring six trial glasses near their measured densities. So fast a quench leaves more disorder than a real glass has, and the composition may really crystallise or unmix.", "cell": "Number 4 of 6. One cell's values scatter about the glass's.", "atoms_in_the_cell": {"As": 32, "Se": 68}, "structure": {"method": "A learned potential's quench, last relaxed in r²SCAN+rVV10 by our DFT code.", "cubic_cell_side_angstrom": 14.331, "positions_angstrom": {"As": [[8.25, 2.9, 13.81], [0.16, 13.87, 10.29], [10.44, 3.91, 2.68], [8.09, 9.18, 8.27], [12.23, 12.03, 1.4], [4.2, 4.03, 6.59], [5.69, 0.86, 7.96], [11.65, 13.98, 6.33], [6.05, 8.41, 13.22], [2.7, 6.95, 3.6], [6.71, 12.34, 2.04], [7.02, 10.36, 4.91], [11.7, 5.39, 12.42], [12.32, 2.05, 9.78], [9.29, 6.41, 5.85], [0.23, 4.07, 3.22], [8.7, 4.64, 10.7], [4.74, 9.75, 2.42], [9.49, 7.98, 3.21], [10.31, 8.5, 14.06], [4.45, 13.98, 13.96], [13.31, 0.37, 3.29], [2.38, 13.1, 6.64], [14.19, 8.03, 7.05], [5.98, 4.61, 3.55], [0.57, 8.26, 10.63], [5.99, 0.97, 4.28], [11.1, 3.32, 6.39], [13.71, 11.43, 5.71], [5.25, 11.92, 8.3], [1.1, 13.51, 0.63], [3.36, 1.24, 11.28]], "Se": [[10.69, 1.3, 7.93], [12.2, 0.1, 11.11], [13.1, 8.75, 9.06], [9.18, 4.44, 7.33], [7.37, 11.59, 12.27], [6.29, 2.29, 9.85], [7.23, 0.67, 11.3], [7.73, 11.35, 7.06], [4.67, 5.29, 11.62], [6.45, 8.05, 5.59], [11.56, 6.01, 4.98], [1.08, 11.1, 0.06], [0.88, 13.21, 3.07], [10.9, 5.47, 10.17], [8.72, 12.08, 10.4], [4.3, 8.78, 6.25], [4.24, 1.97, 13.43], [2.16, 4.47, 14.28], [2.96, 13.2, 8.96], [5.51, 5.77, 9.47], [4.07, 6.97, 1.61], [7.04, 1.92, 6.24], [9.31, 1.64, 12.03], [13.11, 13.96, 0.18], [0.16, 11.15, 12.21], [9.15, 10.34, 3.89], [1.17, 0.66, 12.17], [10.95, 10.66, 13.09], [13.73, 0.7, 5.7], [3.99, 7.37, 12.42], [10.08, 12.12, 0.36], [11.45, 13.14, 3.43], [4.49, 9.58, 8.43], [11.44, 8.57, 1.83], [2.4, 9.3, 2.98], [7.03, 2.58, 2.78], [3.84, 3.65, 4.24], [10.16, 2.31, 0.85], [0.52, 6.39, 2.68], [6.0, 9.92, 11.31], [4.59, 13.49, 11.54], [1.32, 5.03, 8.82], [2.25, 7.19, 9.25], [10.33, 2.17, 4.41], [7.84, 7.21, 1.87], [1.48, 10.83, 6.69], [12.43, 12.18, 7.72], [4.82, 10.16, 0.02], [1.8, 10.36, 10.72], [4.38, 12.18, 2.65], [9.71, 10.01, 9.9], [0.42, 5.85, 13.72], [5.2, 4.91, 1.33], [0.12, 1.52, 8.82], [10.03, 8.27, 7.18], [12.17, 7.75, 12.73], [12.93, 9.19, 5.36], [1.4, 2.82, 1.46], [12.67, 3.73, 1.74], [13.96, 4.95, 11.64], [3.56, 1.9, 7.5], [8.56, 5.21, 13.05], [4.65, 12.46, 6.05], [7.61, 6.69, 9.99], [6.68, 14.16, 0.43], [1.89, 4.78, 6.56], [13.05, 5.84, 6.8], [7.69, 13.62, 3.86]]}}, "density": {"method": "The volume that VASP's r²SCAN+rVV10 gave after the learned potential's quench.", "known_error": "It was about 4% under the measured density in 32 chalcogenide glasses and films.", "g_per_cm3": 4.38}, "thermal_conductivity": {"method": "Calculated by the harmonic theory of Allen and Feldman, in r²SCAN+rVV10 without spin, by our plane-wave PAW DFT code. That relaxed the cell's atoms again at its volume, to 0.003 eV/Å, and found its force constants by perturbation theory, at 300 eV and Γ. They were interpolated to 4×4×4 wavevectors, with the long-ranged forces of the Born charges. A mode's diffusivity sums its couplings to the others by the heat flux, and we gave that sum's delta function a Gaussian's standard deviation of 0.36 meV, which is four spacings of the lower half of the modes. The modes have Bose–Einstein statistics, and the structure is frozen at every temperature. Anharmonicity, the long free paths of sound waves, any electrons' heat and a film's interfaces are left out.", "known_error": "It usually reads low, and it failed its check on changes. For about 35 chalcogenide glasses and films at room temperature, it gave a median of about 0.75 of the measured value, and 0.6 to 1.15 for eight in ten. Most bulk selenides read about 0.7, as did Ge₂Sb₂Te₅, the best-measured film, while one laboratory's films and two Te-rich glasses mostly read high. It followed the changes among bulk Ge–Ga–Se glasses, but among like tellurides it did worse than assuming none. Other temperatures are unchecked, and many such glasses soften or crystallise below 600 K.", "cautions": ["Some of these results are doubtful; see the notes after them."], "at_300_k_w_per_m_k": 0.168, "along_x_y_and_z_at_300_k_w_per_m_k": [0.168, 0.149, 0.186], "by_temperature_w_per_m_k": {"100 K": 0.151, "150 K": 0.16, "200 K": 0.164, "250 K": 0.167, "300 K": 0.168, "400 K": 0.169, "500 K": 0.17, "600 K": 0.17}, "notes_on_the_results": {"cautions": ["In this cell, some interpolated modes away from Γ are imaginary, and are left out."]}}, "dielectric_response": {"method": "Perturbation theory in r²SCAN+rVV10 by our DFT code, on one shifted k-point, with the ions' part from the harmonic modes at Γ. One soft mode can dominate that part in a cell.", "known_error": "These weren't checked against measurements, and defect levels in a quenched cell's gap can inflate them. In 99 chalcogenide cells the electronic constant was a median 6% above that of a method in VASP, and the static one 9%.", "electronic_dielectric_constant": 8.26, "static_dielectric_constant": 19.6, "mean_born_charges_e": {"As": 1.93, "Se": -0.91}}, "run_times": ["r²SCAN+rVV10 relaxation, perturbation theory with a field and Allen–Feldman sums in our DFT code (100 atoms): 1,127 s on 16 vCPUs (AMD EPYC)."]}